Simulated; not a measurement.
{"formula": "La5CoAu2", "space_group": "Pbam", "property": "relaxed structure and formation energy", "method": {"name": "r²SCAN", "program": "our DFT code", "known_error": "On alloys and other crystals with few anions or none in our tests, it missed measured formation enthalpies by 0.05 eV per atom and volumes by 1.5% on average. Its competing phases and elements may have used any of our builds. Put on one zero, their energies agreed within 0.13 meV per atom in nine of ten, but about one magnetic run in fifty ended in another state."}, "notes": ["A learned potential took the relaxation's first steps, and DFT finished it. No distortion of lower symmetry was looked for, except any that an order of spins or orbitals brings, so the crystal may be unstable against one.", "The values with spin–orbit coupling rest on a further run, with no atom moved. All the others leave it out. In our tests on six compounds, our DFT code and VASP differed by 0.01 eV per atom on average in the coupling's effect on the formation energy.", "The hull is built from a list of measured and predicted phases of these elements, in the same method. Most of those were relaxed by a learned potential and then loosely by DFT, which in a few left the potential's cell as it was.", "In our tests the cohesive energies of 22 transition metals missed by 0.4 eV per atom on average, and a compound carries its elements' errors in proportion.", "The states at the Fermi level are averaged over about 0.1 eV.", "A label such as La1 counts that element's sites, in the structure's order.", "The formation energy is relative to double hcp La, ferromagnetic fcc Co (lower in r²SCAN than its usual form) and fcc Au.", "Our list of phases has no other structure of this formula, so none was compared.", "r²SCAN puts the magnetic metals Cr, Fe and Co too low in energy beside many of their compounds, so one that has been made can seem unstable, most of all where that element is among its competing phases. In our tests, the formation energies of CoSb, Co₂P, Zr₂Co, HfCo₂, FeGe, FeSi and Cr₃Si lay about 0.1 to 0.2 eV per atom above measured ones, but those of Pt's alloys with Cr or Fe (CrPt₃, FePt, FePt₃ and Fe₃Pt) lay about as far below."], "values": {"formation_energy_eV_per_atom": -0.482, "energy_above_hull_meV_per_atom": 9, "cohesive_energy_eV_per_atom": 4.39, "band_gap_eV": 0.0, "states_at_fermi_level_per_eV_per_atom": 1.09, "unenhanced_sommerfeld_coefficient_mJ_per_K2_per_mol_of_atoms": 2.57, "density_g_per_cm3": 8.18, "volume_Å3_per_atom": 29.11, "magnetic_order": "none", "formation_energy_with_spin_orbit_eV_per_atom": -0.5, "band_gap_with_spin_orbit_eV": 0.0, "states_at_fermi_level_with_spin_orbit_per_eV_per_atom": 1.05, "dimensions_of_bonding": 3, "is_polar": false, "nearest_neighbours_Å": {"La–Co": 2.64, "La–Au": 3.09}, "neighbours": {"La1": "4 Au at 3.09 Å and 10 La at 3.73 to 4.10 Å", "La2": "1 Co at 3.00 Å, 4 Au (2 at 3.21 and 2 at 3.23 Å) and 10 La at 3.89 to 4.10 Å", "La3": "2 Co at 2.64 Å (99° apart), 3 Au (1 at 3.41, 1 at 3.90 and 1 at 3.95 Å) and 11 La at 3.43 to 4.06 Å", "Co": "6 La (4 at 2.64 and 2 at 3.00 Å) [octahedron, uneven bonds, angles 81 to 99°]", "Au": "9 La (7 at 3.09 to 3.41 and 2 at 3.90 to 3.95 Å)"}, "lowest_mixture_of_other_formulas": [{"formula": "La2Au", "space_group": "Pnma", "share_of_atoms": 0.75, "formation_energy_eV_per_atom": -0.632, "structure_is_from": "the Materials Project"}, {"formula": "LaCo", "space_group": "P6_3/mmc", "share_of_atoms": 0.25, "formation_energy_eV_per_atom": -0.07, "structure_is_from": "our own calculations"}], "energy_above_that_mixture_meV_per_atom": 9}, "structure": {"cell": {"a": 9.006, "b": 12.851, "c": 4.025}, "sites": [["La", "2a", 0, 0, 0], ["La", "4g", 0.1539, 0.2933, 0], ["La", "4h", 0.1642, 0.5673, 0.5], ["Co", "2c", 0, 0.5, 0], ["Au", "4h", 0.0684, 0.824, 0.5]], "relaxed_in": "r²SCAN", "before_relaxation": {"source": "a calculated one from the Alexandria database", "space_group": "Pbam", "cell": {"a": 9.2, "b": 12.561, "c": 4.057}, "sites": [["La", "2a", 0, 0, 0], ["La", "4g", 0.1432, 0.2954, 0], ["La", "4h", 0.1705, 0.5703, 0.5], ["Co", "2c", 0, 0.5, 0], ["Au", "4h", 0.078, 0.8228, 0.5]]}}, "notes_on_the_results": {"notes": ["No lower state came from starting with parallel or opposed spins. The relaxation ended with a net 0.24 μB in its cell of 16 atoms, which counts as only a trace, so the final run had no spin."]}, "run_times": {"relaxation_and_ground_state": ["The learned potential PET-OMat, first guess at the structure, which DFT may not use (16 atoms): 13 s on 4 vCPUs (AMD EPYC).", "Our DFT code, r²SCAN single point, 2 runs (16 atoms): 29 s (72 k-points, light settings) and 97 s (20 k-points, spin-polarised) on 4 vCPUs (AMD EPYC).", "Our DFT code, r²SCAN single point, 12 runs (16 atoms): from 16 s (192 k-points) to 2.5 min (72 k-points, spin-polarised, light settings) on 16 vCPUs (AMD EPYC), summing to 8.2 min.", "Our DFT code, r²SCAN relaxation, 2 runs (16 atoms, 84 k-points, spin-polarised, 10 steps): 3.4 to 5.6 min each on 16 vCPUs (AMD EPYC).", "Our DFT code, r²SCAN single point with band energies (16 atoms, 120 k-points, bands at 128 k-points): 32 s on 16 vCPUs (AMD EPYC).", "Our DFT code, r²SCAN single point with density of states (16 atoms, 48 k-points, 384-point k-mesh for the density of states): 28 s on 16 vCPUs (AMD EPYC).", "Our DFT code, r²SCAN+SOC single point with density of states (16 atoms, 48 k-points, 384-point k-mesh for the density of states): 1.7 min on 16 vCPUs (AMD EPYC).", "Together these used 5.5 vCPU-hours."]}}